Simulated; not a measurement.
{"formula": "La8Ir4Pt", "space_group": "C2/m", "property": "Mössbauer parameters", "of": {"nucleus": "193Ir"}, "method": {"name": "r²SCAN", "program": "dft", "known_error": "These runs use the DFT code's usual PAW data, as the ground state did."}, "notes": ["The hyperfine field rests on the calculated magnetic order, leaves out its orbital and dipolar parts, which can be as large, and isn't given as a value. It has hardly been tested at this nucleus, and may be several times off.", "Spin–orbit coupling is left out, which can move the gradients at and beside Ir and Pt. In our tests it moved some heavy elements' by next to nothing, and Bi's in Bi₂Se₃ by over half.", "The gradients are those of the magnetic state, whose order, uneven filling of the orbitals or slight distortion can give a site a gradient or an asymmetry that the structure's symmetry forbids."], "caution": "The crystal's structure or ground state is in some doubt; see the notes after the results.", "structure": {"cell": {"a": 17.928, "b": 4.267, "c": 13.034, "beta": 125.32}, "sites": [["La", "4i", 0.0616, 0, 0.6773], ["La", "4i", 0.1775, 0, 0.0349], ["La", "4i", 0.3023, 0, 0.4347], ["La", "4i", 0.4496, 0, 0.8048], ["Ir", "4i", 0.1234, 0, 0.3913], ["Ir", "4i", 0.3697, 0, 0.1476], ["Pt", "2a", 0, 0, 0]], "relaxed_in": "r²SCAN", "starting_structure": "a calculated one from the Alexandria database"}, "values": {"sites": {"Ir1": {"isomer_shift_mm_per_s": 3.52, "quadrupole_splitting_mm_per_s": -1.33, "Vzz_1e21_V_per_m2": -8.59, "asymmetry": 0.19, "Vzz_axis": "at 64° to its shortest bond (to La)", "contact_hyperfine_field_T": null}, "Ir2": {"isomer_shift_mm_per_s": 3.6, "quadrupole_splitting_mm_per_s": -1.36, "Vzz_1e21_V_per_m2": -8.58, "asymmetry": 0.42, "Vzz_axis": "at 68° to its shortest bond (to La)", "contact_hyperfine_field_T": null}}, "mean_isomer_shift_mm_per_s": 3.56}, "ground_state": {"method": "r²SCAN", "program": "dft", "energy_above_hull_meV_per_atom": 10, "magnetic_order": "ferromagnetic", "kind_of_order_is_decided_in_this_method": false}, "notes_on_the_results": {"notes": ["The parameters are for atoms at rest. Velocities are for the γ ray of 73 keV. The splitting has the sign of eQVzz, for the ground level's tabulated quadrupole moment Q of +751 mb (Stone, IAEA, INDC(NDS)-0833, 2021). A site's number counts its element's sites in the structure's order.", "At Ir1 the calculation gives a contact hyperfine field of +7.5 T, counted as positive along the crystal's net spin moment.", "At Ir2 the calculation gives a contact hyperfine field of +11.9 T, counted as positive along the crystal's net spin moment.", "The isomer shift is against Ir metal, from the density at the nucleus by a straight line that is fitted to the measured shifts of 7 sites. So few sites make the known error itself unsure, and five of them are complex ions, which we calculated in salts of our own choice.", "The remaining notes are on the crystal's structure and ground state.", "DFT often gives a metal weak moments that the real one lacks, so this one's may not be real."]}, "run_times": {"this_property": ["r²SCAN single point with electric field gradients (13 atoms, 450 k-points, spin-polarised): 7.1 min on 16 vCPUs (Intel Xeon).", "r²SCAN single point with electric field gradients on a coarser k-mesh as a check (13 atoms, 240 k-points, spin-polarised): 11 min on 16 vCPUs (Intel Xeon).", "Together these used 4.7 vCPU-hours."]}}